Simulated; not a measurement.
{"formula": "NbFe3", "space_group": "P6_3/mmc", "property": "orbital make-up of the electronic states", "method": {"name": "r²SCAN, with Löwdin's projections of the states", "program": "our DFT code", "known_error": "In our tests on 61 crystals, our DFT code and VASP agreed within 0.05 eV on a centre and 1 point on a share nine times in ten, but another choice of orbitals often changes a share by 10 to 60% of itself, and typically moves a centre by 0.1 eV, or by 0.3 for an early metal's d and 0.7 for a metal's p."}, "notes": ["Our DFT code projects the states on free atoms' orbitals, made orthogonal by Löwdin's method, and our own script averages over energy, so counts and shares are approximate.", "A shell's centre is the mean energy of the middle 80% of its filled states, over all its element's atoms, and its marks are the means around their 10% and 90% points. Its count includes its share of the bonds, so a formally empty shell has one too.", "Energies are from the Fermi level, and states are counted down to −12 eV, or −17 for Nb 4d. A shell may have gaps between its marks, so its centre is a mean and needn't be a level. Weight in a distant band can pull a mark far out, and the centre too.", "Densities of states are of both spins, and are converged to about 5%, except beside narrow peaks and in dips. Those at the Fermi level are averaged over about 0.1 eV, so beside a steep edge they take in its tail.", "The rest of the states lies in shells that aren't named, such as most elements' outer s, or in no orbital, as between the atoms. Most metals' empty p shells aren't projected on, so their neighbours' counts and shares take in part of that weight.", "The remaining notes are on the crystal's structure and ground state.", "r²SCAN puts the magnetic metals Cr, Fe and Co too low in energy beside many of their compounds, so one that has been made can seem unstable, most of all where that element is among its competing phases.", "r²SCAN can give a metal moments that are too large, or that the real one lacks, and can choose the wrong order."], "caution": "The crystal's structure or ground state is in some doubt; see the notes after the results.", "structure": {"cell": {"a": 4.831, "c": 15.815}, "sites": [["Nb", "2c", "1/3", "2/3", 0.25], ["Nb", "4f", "1/3", "2/3", 0.0369], ["Fe", "2a", 0, 0, 0], ["Fe", "2b", 0, 0, 0.25], ["Fe", "2d", "1/3", "2/3", 0.75], ["Fe", "12k", 0.168, 0.336, 0.6229]], "relaxed_in": "r²SCAN", "starting_structure": "a calculated one from the Alexandria database"}, "values": {"filled_shells": {"Nb 4d": {"electrons_per_atom": 4.3, "centre_eV": -2.64, "lower_mark_eV": -4.8, "upper_mark_eV": -0.7}, "Fe 3d": {"electrons_per_atom": 6.8, "centre_eV": -2.71, "lower_mark_eV": -4.6, "upper_mark_eV": -1.0}}, "states_at_the_fermi_level_per_eV_per_atom": 0.98, "mean_states_per_eV_per_atom_in_ranges_from_the_fermi_level": {"−1.5 to 0 eV": 0.96, "−0.3 to 0 eV": 0.58, "0 to 0.3 eV": 1.2, "0 to 1.5 eV": 1.03}, "shares_at_the_fermi_level_percent": {"Fe 3d": 57, "Nb 4d": 35, "the rest": 8}, "states_at_the_fermi_level_per_eV_per_atom_of_its_element": {"Nb 4d": 1.38, "Fe 3d": 0.74}}, "ground_state": {"method": "r²SCAN", "program": "our DFT code", "energy_above_hull_meV_per_atom": 88, "magnetic_order": "ferrimagnetic"}, "notes_on_the_results": {"notes": ["Within 1.5 eV of the Fermi level the density of states, per eV and atom and averaged over about 0.1 eV, is highest (1.55) at the lower end of that range. Within 1.5 eV of the Fermi level it is lowest (0.48) at −0.25 eV.", "The remaining notes are on the crystal's structure and ground state.", "Another structure of this formula, one from the Materials Project in space group Fm-3m, lies 35 meV per atom below the crystal."]}, "run_times": {"this_property": ["Our DFT code, r²SCAN single point with density of states (24 atoms, 243 k-points, 1,280-point k-mesh for the density of states, spin-polarised): 2.5 min on 16 vCPUs (Intel Xeon)."]}}